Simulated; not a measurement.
{"formula": "C21H13CdNO4", "space_group": "P-1", "property": "band gap under pressure", "method": {"name": "r²SCAN+rVV10, from cells of slightly less and more volume with the shape and atoms relaxed, at 0 K", "program": "dft", "known_error": "In our tests of r²SCAN on nine mostly stiff crystals without moments, the gap's dE/d ln V was on average 1.0 eV from the measured one and its dE/dP 7 meV per GPa, though a soft crystal's error per GPa can be many times that."}, "notes": ["The remaining notes are on the crystal's structure and ground state.", "The gap in r²SCAN+rVV10 is typically 20 to 30% too narrow, by our tests."], "caution": "Some of these results are doubtful; see the notes after them.", "structure": {"cell": {"a": 7.675, "b": 10.469, "c": 11.573, "alpha": 111.43, "beta": 94.89, "gamma": 106.32}, "sites": [["N", "2i", 0.1622, 0.3448, 0.1148], ["H", "2i", 0.0319, 0.327, 0.3797], ["H", "2i", 0.0654, 0.4766, 0.2534], ["H", "2i", 0.1093, 0.0973, 0.2994], ["H", "2i", 0.1701, 0.2544, 0.718], ["H", "2i", 0.209, 0.9236, 0.1279], ["H", "2i", 0.2861, 0.2551, 0.9052], ["H", "2i", 0.317, 0.8608, 0.9281], ["H", "2i", 0.3002, 0.7251, 0.7247], ["H", "2i", 0.3776, 0.1502, 0.5907], ["H", "2i", 0.3605, 0.0296, 0.8175], ["H", "2i", 0.3636, 0.7241, 0.517], ["H", "2i", 0.4176, 0.9618, 0.3989], ["H", "2i", 0.4781, 0.6183, 0.3228], ["Cd", "2i", 0.2576, 0.5198, 0.0392], ["C", "2i", 0.0509, 0.1654, 0.6512], ["C", "2i", 0.0786, 0.0581, 0.5446], ["C", "2i", 0.079, 0.2915, 0.2914], ["C", "2i", 0.0998, 0.3773, 0.221], ["C", "2i", 0.1224, 0.1662, 0.2476], ["C", "2i", 0.126, 0.8418, 0.33], ["C", "2i", 0.1586, 0.7267, 0.2201], ["C", "2i", 0.1841, 0.1254, 0.1325], ["C", "2i", 0.2039, 0.2193, 0.0676], ["C", "2i", 0.2263, 0.9959, 0.0793], ["C", "2i", 0.2584, 0.0627, 0.5225], ["C", "2i", 0.281, 0.9579, 0.4177], ["C", "2i", 0.2683, 0.1823, 0.9534], ["C", "2i", 0.2868, 0.9613, 0.9673], ["C", "2i", 0.309, 0.0559, 0.9047], ["C", "2i", 0.3678, 0.5508, 0.8345], ["C", "2i", 0.3615, 0.6497, 0.6665], ["C", "2i", 0.3968, 0.6489, 0.5522], ["C", "2i", 0.4067, 0.5516, 0.7113], ["C", "2i", 0.4778, 0.5499, 0.4777], ["C", "2i", 0.4853, 0.4542, 0.6403], ["O", "2i", 0.0245, 0.6323, 0.1317], ["O", "2i", 0.2824, 0.6302, 0.8955], ["O", "2i", 0.324, 0.7265, 0.2213], ["O", "2i", 0.4181, 0.4647, 0.8739]], "relaxed_in": "r²SCAN+rVV10", "starting_structure": "a measured one from the Crystallography Open Database"}, "values": {"gap_slope_with_pressure_meV_per_GPa": null, "gap_slope_with_log_volume_eV": null, "least_direct_gap_slope_with_log_volume_eV": null, "hydrostatic_bulk_modulus_GPa": 16.9}, "ground_state": {"method": "r²SCAN+rVV10", "program": "dft", "energy_above_hull_meV_per_atom": 168, "band_gap_eV": 2.9, "magnetic_order": "none"}, "notes_on_the_results": {"notes": ["With 2% less and more volume (steps of 0.02 in ln V), and the shape and atoms relaxed, the pressure changes by +0.37 and −0.31 GPa, which is a bulk modulus of 16.9 GPa. Each 1% of volume changes a by 0.56%, b by 0.32% and c by 0.14%, and the angles too.", "The r²SCAN+rVV10 gap changes by −48 meV when squeezed and by +33 meV when stretched. Those make no single slope. The squeezed side alone gives a dE/d ln V of 2.40 eV and the stretched side 1.66, and neither counts as a result.", "The least direct gap changes by −21 meV when squeezed and by +12 meV when stretched. Those make no single slope. The squeezed side alone gives a dE/d ln V of 1.06 eV and the stretched side 0.60, and neither counts as a result."]}, "run_times": {"this_property": ["r²SCAN+rVV10 relaxation in a fixed cell, 11 runs (80 atoms, 60 k-points): from 39 s (1 step) to 6.6 min (8 steps) on 16 vCPUs (Intel Xeon), summing to 31 min.", "r²SCAN+rVV10 single point with band energies, 3 runs (80 atoms, 12 k-points, bands at 65 k-points): 46 to 69 s each on 16 vCPUs (Intel Xeon), summing to 2.9 min.", "Together these used 9.1 vCPU-hours."]}}